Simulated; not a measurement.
{"formula": "Hf3Cu4Si2", "space_group": "P-62m", "property": "shifts of the vibrations at Γ with pressure", "method": {"name": "harmonic modes at Γ, from force constants by perturbation theory in r²SCAN, in cells with 2% less and more volume, with the shape and atoms relaxed", "program": "The DFT code, with our own scripts for the modes and their slopes", "known_error": "In our only test on a metal, Sb, the slope was nearly twice the measured one, while in 14 insulators without moments, half of 62 measured slopes, all under 10 cm⁻¹ per GPa, were met within 0.4."}, "notes": ["A Grüneisen parameter is −d ln ν/d ln V, and a slope is that times the frequency over the bulk modulus, both at zero pressure and 0 K.", "In our tests, two codes' Grüneisen parameters differed by up to 0.15 for lines above 170 cm⁻¹, and mostly by up to 0.4 for those from 90 to 150, and none under 90 was compared. For a line near 90 cm⁻¹ that pressure softens fast, they were −5.9 and −4.4.", "In our tests on 20 non-magnetic metals in r²SCAN, 1.5 times the k-points along each axis changed the highest line's Grüneisen parameter by 3% or less in 18, and by 10 and 14% in the other two.", "The k-points can move a metal's low modes far: in our tests a denser mesh raised one by half in one metal, and made a large imaginary one real in another.", "The values leave out spin–orbit coupling."], "caution": "Some of these results are doubtful; see the notes after them.", "structure": {"cell": {"a": 6.264, "c": 3.958}, "sites": [["Hf", "3f", 0.4129, 0, 0], ["Cu", "1a", 0, 0, 0], ["Cu", "3g", 0.7533, 0, 0.5], ["Si", "2d", "1/3", "2/3", 0.5]], "relaxed_in": "r²SCAN", "starting_structure": "a calculated one from the Materials Project"}, "values": {"highest_mode_slope_cm-1_per_GPa": 3.6, "highest_mode_gruneisen_parameter": 1.51, "least_gruneisen_parameter_of_modes_from_50_cm-1": 1.44, "modes": [{"frequency_cm-1": 110, "symmetry": "A2″", "allowed_in": "infrared", "gruneisen_parameter": 2.0, "slope_cm-1_per_GPa": 1.4, "kinetic_energy_and_motion": "Cu 70%, Hf 28%"}, {"frequency_cm-1": 114, "symmetry": "A1′", "allowed_in": "Raman", "gruneisen_parameter": 1.7, "slope_cm-1_per_GPa": 1.2, "kinetic_energy_and_motion": "Hf 99%"}, {"frequency_cm-1": 117, "symmetry": "E′", "allowed_in": "Raman and infrared", "gruneisen_parameter": 1.5, "slope_cm-1_per_GPa": 1.1, "kinetic_energy_and_motion": "Hf 87%"}, {"frequency_cm-1": 129, "symmetry": "E″", "allowed_in": "Raman", "gruneisen_parameter": 2.1, "slope_cm-1_per_GPa": 1.7, "kinetic_energy_and_motion": "Hf 84%, Cu 16%"}, {"frequency_cm-1": 149, "symmetry": "E′", "allowed_in": "Raman and infrared", "gruneisen_parameter": 2.0, "slope_cm-1_per_GPa": 1.8, "kinetic_energy_and_motion": "Cu 80%"}, {"frequency_cm-1": 151, "symmetry": "E″", "allowed_in": "Raman", "gruneisen_parameter": 2.3, "slope_cm-1_per_GPa": 2.2, "kinetic_energy_and_motion": "Cu 84%, Hf 16%"}, {"frequency_cm-1": 159, "symmetry": "A2′", "allowed_in": "neither Raman nor infrared", "gruneisen_parameter": 1.6, "slope_cm-1_per_GPa": 1.6, "kinetic_energy_and_motion": "Hf 58%, Cu 42%"}, {"frequency_cm-1": 164, "symmetry": "E′", "allowed_in": "Raman and infrared", "gruneisen_parameter": 1.8, "slope_cm-1_per_GPa": 1.8, "kinetic_energy_and_motion": "Cu 76%, Hf 19%"}, {"frequency_cm-1": 169, "symmetry": "A2′", "allowed_in": "neither Raman nor infrared", "gruneisen_parameter": 1.9, "slope_cm-1_per_GPa": 2.0, "kinetic_energy_and_motion": "Cu 58%, Hf 42%"}, {"frequency_cm-1": 204, "symmetry": "A1′", "allowed_in": "Raman", "gruneisen_parameter": 2.54, "slope_cm-1_per_GPa": 3.2, "kinetic_energy_and_motion": "Cu 99%"}, {"frequency_cm-1": 217, "symmetry": "E′", "allowed_in": "Raman and infrared", "gruneisen_parameter": 1.81, "slope_cm-1_per_GPa": 2.5, "kinetic_energy_and_motion": "Cu 87%"}, {"frequency_cm-1": 239, "symmetry": "A2″", "allowed_in": "infrared", "gruneisen_parameter": 2.21, "slope_cm-1_per_GPa": 3.3, "kinetic_energy_and_motion": "Cu 100%"}, {"frequency_cm-1": 337, "symmetry": "E′", "allowed_in": "Raman and infrared", "gruneisen_parameter": 1.68, "slope_cm-1_per_GPa": 3.5, "kinetic_energy_and_motion": "Si 89%; stretches Cu–Si"}, {"frequency_cm-1": 352, "symmetry": "E′", "allowed_in": "Raman and infrared", "gruneisen_parameter": 1.46, "slope_cm-1_per_GPa": 3.2, "kinetic_energy_and_motion": "Si 91%; stretches Cu–Si"}, {"frequency_cm-1": 355, "symmetry": "A1″", "allowed_in": "neither Raman nor infrared", "gruneisen_parameter": 1.44, "slope_cm-1_per_GPa": 3.2, "kinetic_energy_and_motion": "Si 100%"}, {"frequency_cm-1": 377, "symmetry": "A2″", "allowed_in": "infrared", "gruneisen_parameter": 1.51, "slope_cm-1_per_GPa": 3.6, "kinetic_energy_and_motion": "Si 91%"}], "bulk_modulus_GPa": 160, "percent_change_of_axes_for_1_percent_of_volume": {"a": 0.36, "c": 0.28}}, "ground_state": {"method": "r²SCAN", "program": "dft", "energy_above_hull_meV_per_atom": 0, "magnetic_order": "none"}, "notes_on_the_results": {"notes": ["If it's really a metal, free electrons largely hide the infrared lines.", "A separate calculation of its harmonic spectrum, by frozen waves, found no imaginary mode at its own wavevectors."]}, "run_times": {"this_property": ["r²SCAN relaxation in a fixed cell, 5 runs (9 atoms, 832 k-points): from 12 s (2 steps) to 16 s (3 steps) on 16 vCPUs (AMD EPYC), summing to 74 s.", "r²SCAN DFPT Γ-point phonons with their ground state, 3 runs (9 atoms, 832 k-points): 22 to 29 min each on 16 vCPUs (AMD EPYC), summing to 76 min.", "Together these used 21 vCPU-hours."]}}